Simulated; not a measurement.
{"formula": "Ag2HgSiO4", "space_group": "Fmm2", "property": "Seebeck coefficient against doping and temperature", "of": {"carriers": "electrons"}, "method": {"name": "Boltzmann equation at a constant relaxation time, on HSE06's bands with spin–orbit coupling, as our own script fitted them to its levels and r²SCAN's", "program": "The DFT code and BoltzTraP2 26.3.1", "known_error": "In our tests on five undoped semimetals at 300 K, it had the wrong sign in two, and missed the measured coefficients by 8 to 79 μV/K, while it gave another, Fe₂VAl, a false gap of about 1 eV. In later tests with the DFT code on ScAs and WSi₂, whose bands overlap by over 1 eV, it had the right signs, and missed their small coefficients by up to 7 μV/K. In our tests on 16 doped crystals with gaps under 1 eV in r²SCAN, it missed 66 measured coefficients by 20 μV/K in the median, and nine in ten by under 70."}, "notes": ["BoltzTraP2 interpolated the bands from 235 k-points that symmetry leaves distinct, and misses further points near the edges by about 1 meV.", "Each mass is that of one parabolic band with as many electrons and the same conductivity or Seebeck coefficient. Those are of the electrons alone, and count the undoped crystal's own among them.", "The values without an axis are for grains of all orientations side by side.", "While one sign of carrier conducts, the coefficient depends on how the relaxation time changes with energy, and not on its length. The second set of values has scattering in proportion to the density of states, which in doped crystals missed measurements by more, nearly always falling short, and sometimes had the wrong sign.", "The highest power factor is sought among the dopings of 10¹⁷ to 10²¹ per cm³ that give the coefficient the carriers' own sign, and leave the Fermi level within 0.5 eV of the gap.", "Doping only moves the Fermi level in the static crystal's bands, which is crude at 10²¹ per cm³. Phonon drag and polarons are left out, and whether the crystal can be so doped or so heated isn't calculated.", "The remaining notes are on the crystal's structure and ground state.", "r²SCAN puts Cu's and Ag's filled d levels too high, so such a compound's gap is typically 0.8 to 1.5 eV too narrow, and can close."], "caution": "Some of these results are doubtful; see the notes after them.", "structure": {"cell": {"a": 6.554, "b": 6.69, "c": 10.486}, "sites": [["Ag", "8b", 0.25, 0.25, 0], ["Hg", "4a", 0, 0, 0.2172], ["Si", "4a", 0, 0, 0.7628], ["O", "8c", 0, 0.1924, 0.6644], ["O", "8d", 0.2049, 0, 0.8502]], "relaxed_in": "r²SCAN", "starting_structure": "a calculated one from the Alexandria database"}, "values": {"net_doping_per_cm3": [1e+18, 1e+19, 1e+20, 1e+21], "seebeck_coefficient_microvolt_per_K": {"300 K": [-363, -176, -52, null], "600 K": [-453, -260, -98, null], "900 K": [-501, -312, -136, null]}, "seebeck_coefficient_with_scattering_by_density_of_states_microvolt_per_K": {"300 K": [-313, -135, -31, null], "600 K": [-403, -212, -63, null], "900 K": [-454, -261, -93, null]}, "seebeck_coefficient_by_axis_microvolt_per_K": {"a": {"300 K": [-363, -177, -52, null], "600 K": [-454, -260, -99, null], "900 K": [-500, -313, -137, null]}, "b": {"300 K": [-362, -176, -51, null], "600 K": [-453, -259, -97, null], "900 K": [-500, -311, -135, null]}, "c": {"300 K": [-363, -177, -52, null], "600 K": [-454, -260, -99, null], "900 K": [-504, -313, -137, null]}}, "conductivity_over_relaxation_time_1e18_per_ohm_m_s": {"300 K": [0.08, 0.79, 7.3, null], "600 K": [0.077, 0.76, 7.2, null], "900 K": [0.076, 0.73, 7.0, null]}, "conductivity_over_relaxation_time_by_axis_1e18_per_ohm_m_s": {"a": {"300 K": [0.059, 0.59, 5.5, null], "600 K": [0.058, 0.57, 5.4, null], "900 K": [0.057, 0.55, 5.3, null]}, "b": {"300 K": [0.12, 1.1, 10, null], "600 K": [0.11, 1.1, 10, null], "900 K": [0.11, 1.1, 10, null]}, "c": {"300 K": [0.064, 0.63, 5.9, null], "600 K": [0.062, 0.61, 5.8, null], "900 K": [0.061, 0.6, 5.7, null]}}, "undoped_seebeck_coefficient_microvolt_per_K": {"600 K": -667, "900 K": -485}, "undoped_seebeck_coefficient_with_scattering_by_density_of_states_microvolt_per_K": {"600 K": -918, "900 K": -610}, "undoped_seebeck_coefficient_by_axis_microvolt_per_K": {"a": {"600 K": -558, "900 K": -418}, "b": {"600 K": -669, "900 K": -476}, "c": {"600 K": -777, "900 K": -570}}, "undoped_conductivity_over_relaxation_time_1e18_per_ohm_m_s": {"600 K": 0.00019, "900 K": 0.013}, "undoped_conductivity_over_relaxation_time_by_axis_1e18_per_ohm_m_s": {"a": {"600 K": 0.00015, "900 K": 0.01}, "b": {"600 K": 0.00028, "900 K": 0.019}, "c": {"600 K": 0.00015, "900 K": 0.0099}}, "undoped_carriers_of_each_sign_per_cm3": {"600 K": 2200000000000000.0, "900 K": 1.6e+17}, "fermi_level_above_the_conduction_band_bottom_eV": {"300 K": [-0.04, 0.03, 0.2, null], "600 K": [-0.14, -0.01, 0.19, null], "900 K": [-0.26, -0.08, 0.17, null]}, "conductivity_mass_in_electron_masses": {"300 K": [0.35, 0.36, 0.39, null], "600 K": [0.37, 0.37, 0.39, null], "900 K": [0.38, 0.38, 0.4, null]}, "seebeck_mass_in_electron_masses": {"300 K": [0.36, 0.36, 0.38, null], "600 K": [0.37, 0.37, 0.38, null], "900 K": [0.37, 0.37, 0.38, null]}, "highest_power_factor_over_relaxation_time_1e10_W_per_m_K2_s": {"300 K": 2.6, "600 K": 7.2, "900 K": 13}, "doping_at_that_power_factor_per_cm3": {"300 K": 2e+19, "600 K": 6e+19, "900 K": 1e+20}, "seebeck_coefficient_at_that_power_factor_microvolt_per_K": {"300 K": -131, "600 K": -132, "900 K": -134}, "gap_of_these_bands_eV": 1.09}, "ground_state": {"method": "r²SCAN", "program": "dft", "energy_above_hull_meV_per_atom": 81, "magnetic_order": "none"}, "notes_on_the_results": {"notes": ["The bands are r²SCAN's, corrected by a fit to HSE06's own levels at 59 k-points. Near the edges the fit misses a point that is left out of it by about 4 meV, on average.", "The bands have a gap of 1.09 eV, against a gap of 0.05 eV in r²SCAN with spin–orbit coupling.", "Within 0.3 eV of their bottom, the conduction bands have minima at Γ (one valley).", "The undoped values hang on the gap, and the coefficient above all on the assumption that electrons and holes have the same relaxation time. At 600 K they hold only for a perfect crystal, since a real one's defects can outnumber so few carriers. At 600 K the coefficient can be tens of μV/K off, since the sums count no state over 18 kT from the Fermi level. At 300 K the gap is too wide for the sums to give them.", "A null Seebeck coefficient at one doping is where the Fermi level would lie over 0.5 eV beyond the gap, which wasn't calculated.", "The remaining notes are on the crystal's structure and ground state.", "Spin–orbit coupling takes the ground state's density of states at the Fermi level from 0.00 to 0.03 per eV per atom."]}, "run_times": {"this_property": ["r²SCAN+SOC single point with band energies, 3 runs (8 atoms, 480 k-points): from 21 s (bands at 71 k-points) to 67 s (bands at 11 k-points) on 16 vCPUs, summing to 2.1 min.", "r²SCAN+SOC single point with band energies, 2 runs (8 atoms, 480 k-points): 11 s (bands at 31 k-points) and 19 s (bands at 46 k-points) on 16 vCPUs.", "Gaussian-process model of a hybrid's correction to the bands, 3 runs: 2 to 3 s each on 4 vCPUs (AMD EPYC), summing to 7 s.", "HSE06+SOC single point with band energies, 2 runs (8 atoms, 32 k-points, light settings): 42 s (bands at 20 k-points) and 2.3 min (bands at 28 k-points) on 16 vCPUs.", "BoltzTraP2, band interpolation and Boltzmann transport (8 atoms, 12 bands, 235 irreducible k-points): 13 s on 4 vCPUs (AMD EPYC).", "BoltzTraP2, band interpolation and search for valleys (8 atoms, 12 bands, 235 irreducible k-points): 5 s on 4 vCPUs (AMD EPYC).", "Together these used 92 vCPU-minutes."]}}